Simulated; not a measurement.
{"formula": "Rb2ThF6", "space_group": "P-62m", "property": "point defect", "of": {"defect": "Pr on Th's site"}, "method": {"name": "r²SCAN supercell at one k-point, searched from several starting structures in PBEsol, corrected for its size, and set against HSE06's band edges, with the 4f electrons of Pr held in the core, as many as Pr³⁺ has", "program": "VASP 6.6.1, with our DFT code for the band edges and the permittivity, and pydefect 0.10.1 for the correction", "known_error": "This sort of defect wasn't checked systematically, but donors' levels deeper than 0.1 eV were 0.4 eV from measured ones on average, and anion vacancies' 0.6 eV; any level at which the 4f shell of Pr gains or loses an electron is missing, and so is any charge that needs one, and localised holes were up to 0.8 eV too deep; formation energies were 0.5 eV off for Schottky and Frenkel pairs, nearly all in halides, and a like calculation of neutral oxygen vacancies was 0.8 eV off."}, "notes": ["Charges from +3 to −1 were calculated, in a supercell of 54 atoms whose images lie 10.3 Å apart. There, at one mean-value k-point, away from Γ, VASP relaxed 17 defect structures with PBEsol, and then, with r²SCAN, the best at each charge that the defect held. A relaxation stops, often at its first step in the second functional, once it is predicted to gain under 4 meV more in the first or 8 meV in the second, and that gain is counted. One that runs out of steps may have up to 50 meV left. The size correction (after Kumagai and Oba) uses a static permittivity of 5.9 to 11.5 by axis.", "The competing phases have Pr only as trivalent, so a real phase with another valence could raise the defect's least cost.", "The remaining notes are on the crystal's structure and ground state.", "The gap of a halide in r²SCAN is typically 25 to 35% too narrow, by our tests."], "caution": "Some of these results are doubtful; see the notes after them.", "values": {"host_band_gap_eV": 8.72, "stable_charges": [0, -1], "further_charges_may_be_stable": true, "transition_levels": [{"charges": "0/-1", "above_valence_band_eV": 2.71, "below_conduction_band_eV": 6.02, "kind": "hole localised at the defect"}], "formation_energy_with_fermi_level_at_valence_band_top_eV": {"+1": 0.97, "0": 0.1, "-1": 2.81}, "formation_energy_with_fermi_level_in_mid_gap_eV": -1.56, "growth_for_these_energies": {"favours_the_defect": "most", "chemical_potentials_from_elements_at_0_K_eV": {"Pr": -14.72, "Th": -18.98}, "in_equilibrium_with": ["F₂ gas at 1000 K and 1 bar", "solid Rb₅ThF₉ (structure by analogy)", "solid RbPrF₄ from the Materials Project"]}, "unpaired_electrons_outside_4f_shells": {"0": 1, "-1": 0}, "capture_of_a_carrier": {"charge_before": 0, "captures": "electron", "zero_phonon_line_eV": 6.02, "relaxation_energy_eV": 2.75, "mean_phonon_energy_meV": 45, "huang_rhys_factor": 60.8, "classical_barrier_to_nonradiative_capture_eV": 0.97, "emission_peak_if_radiative_eV": 3.27, "emission_width_at_300_K_eV": 0.99}}, "structure": {"cell": {"a": 6.854, "c": 3.837}, "sites": [["Rb", "2c", "1/3", "2/3", 0], ["Th", "1b", 0, 0, 0.5], ["F", "3f", 0.2201, 0, 0], ["F", "3g", 0.6657, 0, 0.5]], "relaxed_in": "r²SCAN", "starting_structure": "a measured one from the Crystallography Open Database"}, "ground_state": {"method": "r²SCAN", "program": "our DFT code", "energy_above_hull_meV_per_atom": 0, "magnetic_order": "none"}, "notes_on_the_results": {"notes": ["Aligned by the mean electrostatic potential, HSE06's valence-band top lies 1.05 eV below r²SCAN's, and its conduction-band bottom 0.54 eV above r²SCAN's, whose gap is 7.13 eV with the supercell's settings. These values leave out spin–orbit coupling, which narrows the ground state's gap by 0.04 eV. Unless it is said below, a deep level stays put while those edges move, so its depth changes by that edge's shift.", "At the level (0/−1) the hole is localised on a pair of F that were 2.87 Å apart. Its energy is taken from the orbital that it empties, in the distorted cell with that orbital filled, since r²SCAN would spread it out, and moves with the valence-band top from r²SCAN to HSE06. It isn't known whether the defect can turn positive, since no starting structure put a second hole into the first one's distortion.", "At a charge of −1, it has 9 F at 2.35 to 2.51 Å, where Th had 9 F at 2.29 to 2.44 Å. At a charge of 0 the defect has the localised hole. It is shared by two F, which close from 2.87 to 2.01 Å and hold 55% and 42% of its orbital.", "At a charge of 0 the defect can capture an electron from the conduction-band bottom, which frees 6.02 eV. The atoms then move, by 6.2 amu^½ Å in mass-weighted distance, and give 2.75 eV to phonons, so the emission peaks at 3.27 eV. Of that relaxation, 0.59 eV is the correction for the cell's size, mostly for the ions' polarisation beyond it. The motion and its forces are only those within the cell. By the forces that set off that motion, the phonons' mean energy is 45 meV, and so the Huang–Rhys factor is 61. That makes the band 0.83 eV wide at half its height in the cold, and 0.99 eV at 300 K. The two states' parabolas cross 0.97 eV up, which is the classical barrier to capture without light. Any error in HSE06's gap passes into these energies. Stiff modes rule the phonons' mean energy, so the Huang–Rhys factor is a lower bound. This isn't the light of a transition within Pr's own d or f shells, which wasn't calculated. The electron is taken from its band's edge, though by this method it first traps itself in this crystal, by 1.18 eV, which would lower the zero-phonon line by as much. In our tests in GaN, this method's emission peaks were 0.15 to 0.9 eV too low.", "The 4f electrons of Pr are held in the core, so any band edge, level or trapping that they would bring is left out. Much of the conduction-band bottom lies on Th, whose 5f levels r²SCAN misplaces, so the defect's levels are less sure than usual.", "By this method a hole also traps itself in the perfect crystal, by 1.81 eV, so no more than the rest of its depth binds it to the defect.", "F₂ is taken as no richer than at 1000 K and 1 bar, and all else is at 0 K. With the Fermi level less than 5.92 eV below the conduction-band bottom its energy is below zero, so it would form until it had pushed the Fermi level back.", "Only the nearest neighbours are listed, so longer bonds may be left out. HSE06 often makes so wide a gap too narrow, by a few tenths of an eV or, in the widest, by over 2 eV, so levels may lie further from one edge or both than is given, and one just inside the true gap may be missed. The edges' error also passes into the formation energies of charged states, and of those with a shallow or localised carrier."]}, "run_times": {"this_property": ["Our DFT code, r²SCAN single point (9 atoms, 96 k-points): 7 s on 4 vCPUs (AMD EPYC).", "Our DFT code, HSE06 single point with band energies (9 atoms, 45 k-points, bands at 3 k-points): 20 s on 16 vCPUs (AMD EPYC).", "Our DFT code, r²SCAN single point with band energies (9 atoms, 200 k-points, bands at 4 k-points): 10 s on 4 vCPUs (AMD EPYC).", "Our DFT code, r²SCAN DFPT Γ-point phonons, permittivity and Born charges with their ground state (9 atoms, 96 k-points, further k-points of its own for the field's response): 19 s on 16 vCPUs (AMD EPYC).", "pydefect, finite-size charge corrections, 26 runs: 1 to 4 s each on 4 vCPUs, summing to 53 s.", "Its runs, timed or not, include those on the perfect crystal, and any on an element, but not those behind its hull of competing phases."]}}